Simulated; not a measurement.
{"series": "Guests making the same hops into vacancies of amorphous Ti₄₂Si₈N₅₀, in which only the guest changes", "guest": "Bi", "host": "amorphous Ti₄₂Si₈N₅₀", "what": "One Bi atom on a site of Ti, hopping into a vacancy of that site's element beside it. A real glass needn't diffuse by vacancies, which can close up, above all when it's warm.", "method": "Plane-wave PAW DFT in our DFT code, in neutral cells at the host's own lattice, with a Gaussian smearing of 0.1 eV and no vibrational terms. r²SCAN relaxed the atoms to about 0.025 eV/Å, and ran climbing-image elastic bands to 0.06, at the one k-point (¼, ¼, ¼) and without the program's default test that a top has only one unstable direction. Its energies are single points with a search for lower electronic states, on a shifted 2×2×2 mesh, with a smooth cutoff centred on 510 eV, and are extrapolated to no smearing. PBEsol and RPBE have the same structures, scaled to the host's volume in that functional, with no relaxation or search of their own, so a very low barrier can come out negative. They start from r²SCAN's state, or for a foreign guest from V to Ni afresh, with a moment on it.", "search": "The learned potential PET-MAD-S 1.6 tried 24 random vacancies, each with up to three of its nearest like atoms. 20 stayed open at both ends of a hop with a barrier, and each took its easiest such hop. r²SCAN ran 12 of them for the host's own atom, and these are among those that it confirmed. So they aren't a fair sample of all its sites, and probably favour that atom over a guest. A guest starts from that atom's band. The potential also relaxed three bowed paths for it, and r²SCAN ran the lowest that went another way, if that was about as low. Other neighbours' hops, and the vacancy's way back round the guest, weren't tried.", "definitions": "The substitution energy is that of exchanging a host atom for the guest, with both elements as reservoirs. It and the binding count from any lower state to which the host relaxed once its atom was put back (host_settled_by_eV). A vacancy's formation energy is against its own element too. The binding is positive where the guest makes the vacancy cheaper to form. The barrier is the path's top over its start. The activation over the host's own atom is the guest's barrier, less that atom's on the same hop and less the binding. An element's reference is its crystal, relaxed in each functional: rhombohedral Bi; hexagonal close-packed Ti. A rate is (kT/h) exp(−barrier/kT), with that prefactor assumed, for a guest that is already at the start. It ignores the hop back, and so is no rate of diffusion. Neighbours lie within 0.45 Å of the sum of the two covalent radii. Charges and volumes are Bader's, and are null where the program warned of unstable basins at or beside the guest, and for Be, whose charges proved erratic. Moments are Hirshfeld's, and in a host that is otherwise no magnet a small one on the cell alone may be an artefact. atoms_near lists those within 3.6 Å of the guest, by their x, y and z from it in Å. band is at the one k-point, and gives each image's distance of the guest from its start in Å, and its energy in eV. Of the other bands, an unfinished one was usually stopped as too high, so its top is no saddle, and one to no well ends under 0.05 eV below its top. band's_warnings are the program's own codes. estimated_change_at_a_relaxed_volume_eV comes from the pressures and the bulk modulus, and isn't included in any value.", "lab_check": "This sort of host hasn't been checked. In metallic glasses, changes between guests in the main method's mean activation over the host's own atom missed those in measured activation energies of diffusion by 105% of their size.", "known_errors": "Sites differ, and one guest's barriers in one host scatter by a median 60% of their mean. A missed path leaves a barrier too high. Twice as many bowed paths from another seed moved 48 barriers by a mean of 0.000 eV (0.0% of their mean size). Going from the one k-point to the mesh moved 1309 barriers of voids and vacancies by a mean of 0.05 eV (5% of their mean size), and a 3×3×3 mesh then moved 16 voids' barriers by a mean of 0.02 eV (1% of their mean size). VASP's r²SCAN, on the same structures, differed from 23 barriers by a mean of 0.005 eV (0.5% of their mean size). The test of a top's order left 13 voids' barriers unchanged, 12 of them in metallic glasses. Three more, in trial cells of nitrides, gave no comparison, as the repeat found a lower start. No larger cell was tried.", "the_host": {"cells": "3 periodic cells with no surface, chosen from four or five for a low energy and no strong Bragg peak, though so small a cell can be partly ordered or demixed. Learned potentials quenched them from the melt (NEP89, under 1 GPa, at about 100 and 400 K/ps; PET-MAD-S 1.6 at about 200 K/ps), with springs to keep hot anions from pairing. The learned PET-MAD-S 1.6 annealed each briefly and kept whichever of 560 or more local disturbances, swaps of unlike atoms among them, lowered it, and r²SCAN relaxed it to about zero stress. Such a glass can still settle further, and a deposited film can be more porous, less pure or crystalline.", "atoms_in_a_cell": {"N": 60, "Si": 10, "Ti": 50}, "in_r²SCAN_without_spin": {"density_g_cm3": 4.37, "one_cell's_rough_bulk_modulus_GPa": 180, "states_at_the_Fermi_level_per_eV_and_atom": 0.34, "mean_Bader_charges_e": {"N": -1.82, "Si": 1.97, "Ti": 1.79}}}, "over_the_hops": {"on_Ti_sites": {"substitution_energy_eV": {"count": 4, "mean": {"r²SCAN": 5.2, "PBEsol": 4.88, "RPBE": 4.88}, "r²SCAN's_range": [3.65, 6.05], "r²SCAN's_standard_error": 0.57, "methods'_agreement_beyond_0.05_eV": {"on_each_member's_sign": {"agree": 4, "disagree": 0}, "on_each_pair's_order": {"agree": 5, "disagree": 0, "too_close_to_tell": 1}}}, "activation_over_the_host's_own_atom_eV": {"count": 2, "mean": {"r²SCAN": -1.18, "PBEsol": -1.46, "RPBE": -1.14}, "r²SCAN's_range": [-1.35, -1.01], "r²SCAN's_standard_error": 0.17, "methods'_agreement_beyond_0.05_eV": {"on_each_member's_sign": {"agree": 2, "disagree": 0}, "on_each_pair's_order": {"agree": 1, "disagree": 0}}}}}, "hops": [{"hop": 1, "cell": 1, "between_sites_of": "Ti", "doubts": ["Some of these results are doubtful; see the notes after them."], "substitution_energy_eV": {"r²SCAN": 5.06, "PBEsol": 4.97, "RPBE": 4.89}, "activation_over_the_host's_own_atom_eV": {"r²SCAN": -1.01, "PBEsol": -1.35, "RPBE": -1.0}, "barrier_of_the_host's_own_atom_eV": {"r²SCAN": 1.4, "PBEsol": 1.41, "RPBE": 1.25}, "vacancy's_formation_energy_with_no_guest_eV": {"r²SCAN": 3.11, "PBEsol": 3.57, "RPBE": 2.77}, "in_r²SCAN": {"with_no_vacancy": {"distance_from_the_site_Å": 0.9, "neighbours": {"N": {"count": 2, "shortest_Å": 2.35, "mean_Å": 2.37}, "Ti": {"count": 8, "shortest_Å": 2.73, "mean_Å": 3.01}}, "charge_e": 0.2, "volume_Å³": 22.9, "moment_μB": 0.0, "cell's_moment_μB": 0.7}, "at_the_start": {"neighbours": {"N": {"count": 2, "shortest_Å": 2.19, "mean_Å": 2.31}, "Ti": {"count": 8, "shortest_Å": 2.93, "mean_Å": 3.14}}, "charge_e": 0.62, "volume_Å³": 23.0, "moment_μB": 0.0, "cell's_moment_μB": 1.3, "atoms_near": "N -1.42 -1.11 1.24; N 2.33 -0.61 0.39; N -0.24 1.01 -2.50; N 0.87 2.08 1.85; Ti 1.78 -2.21 -0.72; Ti -0.81 -2.82 0.11; Ti 0.18 -0.87 -2.84; Ti -3.00 -1.04 0.16; N 2.08 -0.77 -2.28; Ti -0.75 0.36 3.10; Ti 0.50 2.59 -1.87; Ti 3.02 0.56 -1.09; N 2.19 2.30 -0.80; N -0.86 3.22 0.07; N -0.24 -2.73 -1.94; N -1.96 1.87 2.10; Ti -2.32 0.69 -2.44; N -3.28 0.84 -0.59; Si -0.64 2.93 1.77; Si 2.04 2.85 0.83"}, "at_the_top": {"neighbours": {"N": {"count": 2, "shortest_Å": 2.22, "mean_Å": 2.25}, "Ti": {"count": 6, "shortest_Å": 2.79, "mean_Å": 3.13}}, "charge_e": 0.65, "volume_Å³": 24.3, "moment_μB": 0.0, "cell's_moment_μB": 1.1, "atoms_near": "N -2.13 -0.63 0.00; N 2.11 -0.19 -0.82; N -0.53 -0.83 2.50; Ti -1.36 1.04 2.20; N 0.36 2.69 0.74; Ti 1.25 -1.73 -1.85; Ti -1.43 -2.31 -1.00; N 2.30 0.11 2.25; Ti 3.30 0.55 0.40; Ti -2.38 -1.67 1.83; Ti 2.41 1.10 -2.21"}, "moving_most_across_the_top": "the guest", "at_the_end": {"neighbours": {"N": {"count": 3, "shortest_Å": 2.24, "mean_Å": 2.3}, "Ti": {"count": 7, "shortest_Å": 2.82, "mean_Å": 3.12}}, "charge_e": 0.88, "volume_Å³": 21.3, "moment_μB": 0.0, "cell's_moment_μB": 0.8}, "jump_Å": 2.08, "neighbours_left_behind": 5, "other_atoms_that_moved_over_1_Å": [], "band": [[0.0, 0.0], [0.2, 0.05], [0.5, 0.22], [0.7, 0.41], [1.1, 0.76], [1.4, 0.89], [1.7, 0.74], [1.9, 0.63], [2.1, 0.6]], "other_bands'_tops_eV": ["0.89"], "moved_with_spin": false, "rise_in_the_cell's_pressure_from_start_to_top_GPa": 0.78, "estimated_change_at_a_relaxed_volume_eV": {"barrier": -0.04}}, "notes_on_the_results": {"doubts": ["At the start, a host atom lies over 1 Å from its place in the hop of the host's own atom."]}}, {"hop": 2, "cell": 1, "between_sites_of": "Ti", "no_binding": "The guest's places with and without the vacancy are 1.1 Å apart, so the difference between two sites might count as binding.", "doubts": ["Some of these results are doubtful; see the notes after them."], "substitution_energy_eV": {"r²SCAN": 6.05, "PBEsol": 5.73, "RPBE": 5.83}, "barrier_of_the_host's_own_atom_eV": {"r²SCAN": 1.17, "PBEsol": 1.16, "RPBE": 1.02}, "in_r²SCAN": {"with_no_vacancy": {"distance_from_the_site_Å": 0.6, "neighbours": {"N": {"count": 2, "shortest_Å": 2.18, "mean_Å": 2.21}, "Ti": {"count": 8, "shortest_Å": 2.65, "mean_Å": 2.98}}, "charge_e": 0.55, "volume_Å³": 21.6, "moment_μB": 0.0}, "at_the_start": {"neighbours": {"N": {"count": 1, "shortest_Å": 2.22, "mean_Å": 2.22}, "Si": {"count": 1, "shortest_Å": 2.92, "mean_Å": 2.92}, "Ti": {"count": 6, "shortest_Å": 2.62, "mean_Å": 2.95}}, "charge_e": -0.02, "volume_Å³": 25.7, "moment_μB": 0.0, "cell's_moment_μB": 0.7, "atoms_near": "N -0.08 1.75 -1.36; Ti -1.79 -1.63 -0.99; Ti 1.98 -0.50 1.73; N -1.09 -2.43 0.75; N 0.27 -0.80 2.67; Si 2.58 1.29 -0.46; Ti -1.40 0.32 2.57; Ti -1.69 1.04 -2.40; N -0.95 -0.89 -2.84; Ti -1.06 2.98 -0.22; Ti 0.71 -3.09 -0.05; N -1.69 2.28 1.54; N 2.83 1.37 1.31; N 2.45 -2.34 0.98; N 1.84 -2.47 -1.81; N -3.15 -0.28 -1.70"}, "at_the_top": {"neighbours": {"N": {"count": 1, "shortest_Å": 2.22, "mean_Å": 2.22}, "Si": {"count": 1, "shortest_Å": 2.89, "mean_Å": 2.89}, "Ti": {"count": 7, "shortest_Å": 2.75, "mean_Å": 3.08}}, "charge_e": 0.08, "volume_Å³": 25.5, "moment_μB": 0.0, "cell's_moment_μB": 0.5, "atoms_near": "N -0.88 1.94 -0.62; Ti 1.21 -0.34 2.44; Ti -2.42 -1.45 -0.21; N -1.56 -1.91 1.49; Si 2.11 1.97 0.16; N 1.19 -2.40 -1.10; N -1.78 -0.74 -2.18; Ti 0.01 -2.97 0.67; Ti 0.31 2.25 -2.09; N 2.08 1.43 1.91; Ti -2.40 1.21 -1.71; Ti -0.53 -2.36 -2.10; N 1.60 0.57 -2.73; N 1.71 -2.22 1.71; Ti -0.36 -0.03 -3.49; N -0.42 -0.52 3.47; Ti 2.84 -2.13 -0.06"}, "moving_most_across_the_top": "the guest", "at_the_end": {"neighbours": {"N": {"count": 2, "shortest_Å": 2.38, "mean_Å": 2.47}, "Si": {"count": 1, "shortest_Å": 2.65, "mean_Å": 2.65}, "Ti": {"count": 9, "shortest_Å": 2.89, "mean_Å": 3.07}}, "charge_e": -0.24, "volume_Å³": 25.1, "moment_μB": 0.0}, "jump_Å": 2.09, "neighbours_left_behind": 3, "other_atoms_that_moved_over_1_Å": ["N 1.8", "N 1.2"], "band": [[0.0, 0.0], [0.1, 0.11], [0.1, 0.0], [0.5, 0.11], [1.0, 0.25], [1.5, 0.17], [1.6, 0.08], [1.9, -0.02], [2.0, -0.55], [2.1, -0.92]], "other_bands'_tops_eV": ["0.25"], "moved_with_spin": false, "rise_in_the_cell's_pressure_from_start_to_top_GPa": 0.61, "estimated_change_at_a_relaxed_volume_eV": {"barrier": -0.06}}, "notes_on_the_results": {"doubts": ["At the start, a host atom lies over 1 Å from its place in the hop of the host's own atom.", "At the end, a host atom lies over 1 Å from its place in the hop of the host's own atom."]}}, {"hop": 3, "cell": 2, "between_sites_of": "Ti", "doubts": ["Some of these results are doubtful; see the notes after them."], "substitution_energy_eV": {"r²SCAN": 6.05, "PBEsol": 5.46, "RPBE": 5.55}, "activation_over_the_host's_own_atom_eV": {"r²SCAN": -1.35, "PBEsol": -1.58, "RPBE": -1.28}, "barrier_of_the_host's_own_atom_eV": {"r²SCAN": 0.87, "PBEsol": 0.89, "RPBE": 0.82}, "vacancy's_formation_energy_with_no_guest_eV": {"r²SCAN": 3.94, "PBEsol": 4.28, "RPBE": 3.41}, "in_r²SCAN": {"with_no_vacancy": {"distance_from_the_site_Å": 0.5, "neighbours": {"N": {"count": 5, "shortest_Å": 2.32, "mean_Å": 2.43}, "Ti": {"count": 9, "shortest_Å": 2.87, "mean_Å": 3.23}}, "charge_e": 1.37, "volume_Å³": 18.7, "moment_μB": 0.0}, "at_the_start": {"neighbours": {"N": {"count": 4, "shortest_Å": 2.21, "mean_Å": 2.4}, "Ti": {"count": 6, "shortest_Å": 2.97, "mean_Å": 3.16}}, "charge_e": 1.36, "volume_Å³": 20.3, "moment_μB": 0.0, "atoms_near": "N 0.68 -0.51 2.04; N -2.06 -0.82 -0.64; N -0.99 1.54 1.75; N 1.81 1.70 0.50; N 0.48 -1.89 -2.02; N -0.14 2.67 -1.08; Ti 0.23 2.83 0.86; Ti 2.64 0.85 -1.09; Ti 2.37 0.19 1.81; N 3.03 -0.77 0.10; Ti -1.22 -1.35 -2.60; Ti -0.78 0.25 3.26; N -1.76 0.60 -2.93; N -0.84 -3.33 0.49; Ti 2.38 -1.89 -1.68; Ti -3.21 0.49 -1.46; Ti -2.95 1.19 1.62; Ti -2.48 -2.59 -0.31"}, "at_the_top": {"neighbours": {"N": {"count": 3, "shortest_Å": 2.32, "mean_Å": 2.36}, "Ti": {"count": 7, "shortest_Å": 3.03, "mean_Å": 3.24}}, "charge_e": 1.25, "volume_Å³": 22.3, "moment_μB": 0.0, "atoms_near": "N -2.02 -0.57 -0.97; N 0.93 -0.11 2.12; N -0.95 1.74 1.44; N 1.84 2.02 0.30; N 0.48 -1.62 -2.32; Ti 2.51 0.62 1.57; N 3.01 -0.44 -0.17; N -0.82 -3.00 0.27; Ti 2.55 1.21 -1.34; Ti 0.19 3.09 0.55; Ti -0.79 0.55 3.06; N -0.12 2.98 -1.35; Ti -1.22 -1.07 -2.86; Ti -2.46 -2.32 -0.57; Ti 2.38 -1.55 -1.94; Ti -2.96 1.53 1.34"}, "moving_most_across_the_top": "N, 2.3 Å from the guest", "at_the_end": {"neighbours": {"N": {"count": 4, "shortest_Å": 2.15, "mean_Å": 2.33}, "Ti": {"count": 5, "shortest_Å": 3.01, "mean_Å": 3.17}}, "charge_e": 1.54, "volume_Å³": 19.8, "moment_μB": 0.0}, "jump_Å": 2.17, "neighbours_left_behind": 7, "other_atoms_that_moved_over_1_Å": [], "band": [[0.0, 0.0], [0.4, 0.09], [0.6, -1.01], [1.1, -1.61], [1.6, -1.84], [2.3, -2.18], [2.4, -2.31], [2.3, -2.17], [2.3, -1.72], [2.2, -0.75], [2.2, -0.16]], "band's_warnings": ["neb_end_point"], "other_bands'_tops_eV": ["0.11"], "moved_with_spin": false, "rise_in_the_cell's_pressure_from_start_to_top_GPa": -0.39, "estimated_change_at_a_relaxed_volume_eV": {"barrier": 0.01}}, "notes_on_the_results": {"doubts": ["Between its ends the band dips 2.1 eV below both, so the barrier isn't that of leaving the lowest state on the way.", "At the start, a host atom lies over 1 Å from its place in the hop of the host's own atom."]}}, {"hop": 4, "cell": 3, "between_sites_of": "Ti", "no_binding": "The guest's places with and without the vacancy are 1.5 Å apart, so the difference between two sites might count as binding.", "doubts": ["At the start, the guest lies over 1 Å from its place in the hop of the host's own atom.", "Some of these results are doubtful; see the notes after them."], "substitution_energy_eV": {"r²SCAN": 3.65, "PBEsol": 3.37, "RPBE": 3.27}, "barrier_of_the_host's_own_atom_eV": {"r²SCAN": 0.74, "PBEsol": 0.69, "RPBE": 0.67}, "vacancy's_formation_energy_with_no_guest_eV": {"r²SCAN": 3.92, "PBEsol": 4.15, "RPBE": 3.42}, "in_r²SCAN": {"with_no_vacancy": {"distance_from_the_site_Å": 0.6, "neighbours": {"N": {"count": 2, "shortest_Å": 2.21, "mean_Å": 2.22}, "Si": {"count": 1, "shortest_Å": 2.98, "mean_Å": 2.98}, "Ti": {"count": 6, "shortest_Å": 3.08, "mean_Å": 3.32}}, "charge_e": 0.82, "volume_Å³": 22.9, "moment_μB": 0.0}, "at_the_start": {"neighbours": {"N": {"count": 3, "shortest_Å": 2.37, "mean_Å": 2.41}, "Ti": {"count": 4, "shortest_Å": 2.93, "mean_Å": 3.18}}, "charge_e": 0.8, "volume_Å³": 28.6, "moment_μB": 0.0, "atoms_near": "N -0.73 1.04 1.99; N 1.20 2.08 0.19; N -0.05 -1.47 -1.99; Ti -0.71 2.71 0.87; N -2.41 -0.25 -1.82; Ti 2.63 -1.58 -0.01; N -2.79 -0.75 1.07; N 2.59 -0.10 -1.70; Si -3.03 -1.17 -0.57; Ti 3.01 1.37 -0.24; Ti -2.69 0.99 1.89; Si 0.14 -3.15 -1.73"}, "at_the_top": {"neighbours": {"N": {"count": 3, "shortest_Å": 2.24, "mean_Å": 2.33}, "Ti": {"count": 5, "shortest_Å": 2.92, "mean_Å": 3.39}}, "charge_e": 1.16, "volume_Å³": 23.8, "moment_μB": 0.0, "atoms_near": "N -0.81 1.99 0.65; N 0.32 -0.49 -2.18; N -1.12 -0.97 1.99; Ti 2.34 -0.67 -1.61; N -2.94 0.24 -0.11; N 2.04 -2.22 -0.04; N 1.90 -0.61 2.73; N 1.10 3.05 -1.04; Si 0.14 -2.08 -2.73; Ti -2.79 1.99 0.65; Ti 0.07 2.60 2.34; Si -3.02 -0.22 -1.76; Ti 1.89 -2.27 1.90; Ti -3.05 -1.26 1.24; N -0.45 -3.26 -1.46"}, "moving_most_across_the_top": "N, 2.3 Å from the guest", "at_the_end": {"neighbours": {"N": {"count": 4, "shortest_Å": 2.22, "mean_Å": 2.28}, "Ti": {"count": 5, "shortest_Å": 3.11, "mean_Å": 3.34}}, "charge_e": 1.61, "volume_Å³": 20.4, "moment_μB": 0.0}, "jump_Å": 1.71, "neighbours_left_behind": 3, "other_atoms_that_moved_over_1_Å": ["N 1.4", "N 1.0"], "band": [[0.0, 0.0], [0.1, 0.21], [0.1, 0.41], [0.4, 0.55], [1.1, 0.57], [1.6, 0.35], [1.4, 0.72], [1.6, 0.77], [1.8, 0.63], [1.7, 0.69], [1.7, 0.64]], "band's_warnings": ["neb_end_point"], "other_bands'_tops_eV": ["0.84"], "moved_with_spin": false, "rise_in_the_cell's_pressure_from_start_to_top_GPa": -0.97, "estimated_change_at_a_relaxed_volume_eV": {"barrier": 0.11}}, "notes_on_the_results": {"doubts": ["For the host's own atom: The motion across the top is chiefly that of other atoms, so the barrier of the hopping atom's own step may differ."]}}], "run_times": ["r²SCAN relaxations and elastic bands in our DFT code, for a hop into a vacancy, 4 runs (119 atoms): 31 to 42 s each on one H200.", "searches for lower electronic states, and single points in r²SCAN, PBEsol and RPBE, in our DFT code, 6 runs (119 to 120 atoms): 40 to 140 s each on one H200.", "a search for paths on the learned potential PET-MAD-S 1.6, 4 runs (119 atoms): 531 to 773 s each on 4 vCPUs (AMD EPYC, Intel Xeon).", "r²SCAN relaxations and elastic bands in our DFT code, for a hop into a vacancy, 4 runs (119 atoms): 37 to 106 s each on one H100.", "searches for lower electronic states, and single points in r²SCAN, PBEsol and RPBE, in our DFT code, 9 runs (119 to 120 atoms): 35 to 144 s each on one H100.", "r²SCAN relaxations in our DFT code, of a guest on the host's site, 4 runs (120 atoms): 168 to 242 s each on 8 vCPUs (AMD EPYC 9755).", "r²SCAN relaxation of an element's crystal in our DFT code, 2 runs (2 atoms): 12 to 18 s each on 8 vCPUs (AMD EPYC).", "PBEsol relaxation of an element's crystal in our DFT code, 2 runs (2 atoms): 8 to 12 s each on 8 vCPUs (AMD EPYC).", "RPBE relaxation of an element's crystal in our DFT code, 2 runs (2 atoms): 8 to 13 s each on 8 vCPUs (AMD EPYC)."]}